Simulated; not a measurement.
{"reaction": "SiCl4(NMe3) → SiCl4 + NMe3", "what": "Loss of NMe3 from tetrachloro(trimethylamine)silicon as a neutral molecule, in the gas", "ligands": {"NMe3": "trimethylamine"}, "about": "Each species is calculated as one uncharged molecule in vacuum, in its lowest form found, whatever its form in a real solid, liquid or vapour. Molecules are chosen to fill series, and some have never been made.", "series": ["Loss of NMe3 from MCl4(NMe3) as a neutral molecule, in the gas", "Loss of L from SiCl4L as a neutral molecule, in the gas"], "method": {"program": "The DFT code, in Gaussian basis sets, with all electrons and scalar relativity (X2C).", "structures": "Shapes, conformers and spins were searched with the learned potential OrbMol-v2. The lowest few of each spin were then relaxed in PBE0-D3(BJ), which also gave the harmonic vibrations. That used x2c-TZVPPall on C and H, and the energies' basis on other atoms.", "energies": "Single points on those structures, each with a search for lower electronic states, in x2c-TZVPPall (quadruple zeta from K on) with added diffuse functions, and with no counterpoise correction. Open shells are unrestricted, and so is a singlet where that lowers it. Each species has the spin that is lowest in ωB97M-V, which is the main method. ωB97M(2) is a double hybrid.", "CCSD(T)": "On restricted Hartree–Fock orbitals, in x2c-TZVPPall, plus MP2's change on going to x2c-QZVPPall with added diffuse functions. Hf to Hg instead have cc-pwCVTZ-PP and cc-pwCVQZ-PP, with core potentials. The valence is correlated, with any shells just under it, and the rest is frozen. It isn't extrapolated to a complete basis.", "thermal_terms": "An ideal gas at 1 bar, of rigid rotors with PBE0-D3(BJ)'s unscaled harmonic vibrations. The entropy of modes under about 100 cm⁻¹ is damped by Grimme's formula. Only one conformer counts, so entropies and free energies of floppy molecules are rough. All the methods share these terms, and the spin–orbit shift.", "charges_and_bond_orders": "Intrinsic charges and spin populations come from the DFT code's own form of intrinsic atomic orbitals, and bond orders are Wiberg–Mayer indices in similar orbitals.", "spin_orbit_coupling": "Only degenerate radicals' first-order lowering is counted, from their PBE0 orbitals, or for a free atom from the DFT code's built-in PBE atom."}, "check_against_measurements": "This reaction counts as unchecked, as the check had too few cases like it. On 25 measured binding enthalpies of neutral ligands (mostly CO on transition metals, and amines and ethers on group 13), ωB97M-V is off by a mean of 13 kJ/mol (12%), and misses the marks that were set beforehand.", "check_of_the_search": "Of 139 random reactions that were searched again, with 2.5 times the effort and other random starts, 0 of 263 species and 2 of 32 saddles came out over 4 kJ/mol lower. The largest fall in a barrier was 41 kJ/mol (13%). The reaction enthalpies moved by a mean of 0.1 kJ/mol (0.04%). That leaves out 1 whose repeat hadn't ended.", "products_less_reactants": {"enthalpy_at_298_K_kJ_per_mol": {"ωB97M-V": 20.1, "PBE0-D3(BJ)": 17.6, "r²SCAN-D4": 16.3, "ωB97M(2)": 18.5, "CCSD(T)": 18.4}, "agreement": "The 5 values agree on its sign. They span 4 kJ/mol, or 19% of ωB97M-V's.", "its_parts_kJ_per_mol": {"ωB97M-V electronic energy": 25.8, "spin–orbit shift": 0.0, "PBE0-D3(BJ) zero-point energy": -3.3, "heating to 298 K": -2.4}, "PBE0-D3(BJ)_entropy_at_298_K_J_per_mol_K": 143, "ωB97M-V_Gibbs_energy_at_1_bar_kJ_per_mol": {"298 K": -23, "500 K": -55, "700 K": -87}, "D3(BJ)_dispersion's_part_of_PBE0's_value_kJ_per_mol": 19.2}, "the_broken_bond_in_PBE0-D3(BJ)": {"ligand": "NMe3", "binds": "not bonded to the centre", "distances_Å": {"Si–N": 3.374}, "bond_order": 0.02, "ligand's_intrinsic_charge_e": 0.01, "ligand's_Bader_charge_e": 0.01, "electronic_energy_to_part_the_unrelaxed_fragments_kJ_per_mol": 26, "their_relaxation_afterwards_kJ_per_mol": {"the rest": -2, "the ligand": 0}}, "ceilings_on_the_rate": {"method": "A rough ceiling, as no path was searched: the equilibrium constant, times the rate at which the two products would rejoin if every collision of hard spheres 5 Å across did so, and at most kT/h. A barrier to rejoining, a change of spin or the need to line up makes the real rate lower, perhaps by powers of ten. It's the forward rate alone, in the high-pressure limit, so a small molecule at a reactor's pressure can be far slower, and a surface far faster. The rates aren't checked against measurements, and an error of 10 kJ/mol changes one 8-fold at 300 °C. The methods share their entropies, whose error can be tenfold too, and isn't in the spread.", "200 °C": "In every method it's at the cap that kT/h sets, 10^13.0 per s, so the energies don't limit it.", "300 °C": "In every method it's at the cap that kT/h sets, 10^13.1 per s, so the energies don't limit it.", "400 °C": "In every method it's at the cap that kT/h sets, 10^13.1 per s, so the energies don't limit it."}, "species": [{"species": "SiCl4(NMe3)", "name": "tetrachloro(trimethylamine)silicon", "formula": "C3H9Cl4NSi", "spin": "singlet", "starts_relaxed": {"by the learned potential": 40, "by DFT, until clearly higher": 3}, "in_PBE0-D3(BJ)": {"bonds_to_the_centre": [{"ligand": "Cl", "count": 4, "distances_Å": {"Si–Cl": 2.023}, "bond_order": 0.9, "relaxed_force_constant_N_per_m": 302, "ligand's_intrinsic_charge_e": -0.28}, {"ligand": "NMe3", "count": 1, "binds": "not bonded to the centre", "distances_Å": {"Si–N": 3.374}, "bond_order": 0.02, "ligand's_intrinsic_charge_e": 0.01}], "angles_degrees": {"Cl–Si–Cl": [107, 112]}, "centre's_charge_e": {"intrinsic": 1.13, "Bader": 2.96}, "dipole_moment_D": 1.49, "highest_filled_level_eV": -6.45, "orbital_gap_eV": 5.66, "zero_point_energy_kJ_per_mol": 338.5, "entropy_at_298_K_J_per_mol_K": 476, "strongest_harmonic_infrared_bands_[cm⁻¹,km/mol]": [[590, 226], [621, 288], [2942, 81], [2953, 232], [3083, 72]], "atoms_Å": "Si 0.000 0.000 0.000; Cl -1.454 -0.748 -1.190; Cl 1.657 -1.159 -0.026; Cl 0.523 1.812 -0.757; Cl -0.666 0.308 1.884; C -2.270 -2.954 1.597; N -0.868 -3.009 1.256; C -0.056 -3.247 2.425; C -0.618 -3.999 0.236; H -2.859 -2.724 0.708; H -2.639 -3.905 2.018; H -2.442 -2.166 2.333; H -0.277 -4.218 2.902; H 1.001 -3.235 2.151; H -0.225 -2.460 3.161; H 0.438 -3.988 -0.041; H -1.205 -3.770 -0.655; H -0.877 -5.020 0.566"}}, {"species": "SiCl4", "name": "silicon tetrachloride", "formula": "Cl4Si", "spin": "singlet", "starts_relaxed": {"by the learned potential": 16, "by DFT, until clearly higher": 3}, "in_PBE0-D3(BJ)": {"bonds_to_the_centre": [{"ligand": "Cl", "count": 4, "distances_Å": {"Si–Cl": 2.022}, "bond_order": 0.91, "relaxed_force_constant_N_per_m": 307, "ligand's_intrinsic_charge_e": -0.28}], "angles_degrees": {"Cl–Si–Cl": [109, 110]}, "centre's_charge_e": {"intrinsic": 1.13, "Bader": 2.96}, "dipole_moment_D": 0.0, "highest_filled_level_eV": -9.56, "orbital_gap_eV": 8.68, "zero_point_energy_kJ_per_mol": 19.2, "entropy_at_298_K_J_per_mol_K": 332, "strongest_harmonic_infrared_bands_[cm⁻¹,km/mol]": [[216, 16], [619, 517]], "atoms_Å": "Si 0.000 0.000 0.000; Cl 1.470 -1.113 -0.829; Cl 0.622 1.916 0.169; Cl -0.445 -0.730 1.832; Cl -1.647 -0.074 -1.170"}}, {"species": "NMe3", "name": "trimethylamine", "formula": "C3H9N", "smiles": "CN(C)C", "spin": "singlet"}], "notes_on_the_results": {"remarks": ["In the lowest form found, NMe3 is only loosely held, over 1.3 times the sum of the covalent radii from the centre."]}, "run_times": ["search over shapes, conformers and spins, with the learned potential OrbMol-v2, 3 runs (5 to 18 atoms): 17 to 159 s each on 4 vCPUs (AMD EPYC, Intel Xeon).", "PBE0-D3(BJ) relaxations and vibrations, in the DFT code (18 atoms): 453 s on 8 vCPUs (AMD EPYC).", "single points in four functionals, with PBE0's charges and bond orders, in the DFT code (18 atoms): 150 s on 8 vCPUs (AMD EPYC).", "PBE0-D3(BJ) relaxations and vibrations, in the DFT code, 2 runs (5 to 13 atoms): 19 to 87 s each on 4 vCPUs (AMD EPYC).", "single points in four functionals, with PBE0's charges and bond orders, in the DFT code, 2 runs (5 to 13 atoms): 20 to 40 s each on 4 vCPUs (AMD EPYC).", "CCSD(T) in a triple-zeta basis, and MP2 in a quadruple-zeta one, in the DFT code (18 atoms): 368 s on 32 vCPUs (AMD EPYC).", "CCSD(T) in a triple-zeta basis, and MP2 in a quadruple-zeta one, in the DFT code, 2 runs (5 to 13 atoms): 15 to 22 s each on 8 vCPUs (AMD EPYC).", "PBE0-D3(BJ) single points of the two unrelaxed fragments, in the DFT code (5 atoms): 11 s on 4 vCPUs (AMD EPYC)."]}